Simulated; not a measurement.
{"formula": "BeSiN2", "space_group": "I-42d", "property": "surface energy and band edges", "of": {"face": "(1 0 1)", "termination": "half a plane of N, with Be at 0.45 Å, N at 0.93 Å and Si at 1.36 Å beneath it as cut"}, "method": {"name": "r²SCAN on a slab, with HSE06 for the band edges that are marked so", "program": "dft", "known_error": "In our tests on ten faces, ionisation energies were on average 0.4 eV off in HSE06 and 0.8 in r²SCAN, and up to 1.1 and 1.7 too low (MgO), and seven faces' affinities 0.3 and 0.4 eV off on average, and up to 0.9 and 1.2; the surface energy is untested."}, "notes": ["The band edges are the crystal's own, and leave out the face's states in the gap.", "The cut leaves half of one plane on each side, and a face that ends in a whole plane can have very different values.", "The cut breaks 16.3 Be–N (1.77 Å) and 5.4 Si–N (1.74 Å) bonds per nm², for the two new faces together.", "The slab is bare and stoichiometric. A learned potential (PET-OMat) chose its cut and starting positions, from which r²SCAN relaxed it, with its middle held. A reconstruction may have been missed.", "The remaining notes are on the crystal's structure and ground state.", "The gap in r²SCAN is typically 20 to 30% too narrow, by our tests."], "caution": "Some of these results are doubtful; see the notes after them.", "structure": {"cell": {"a": 4.051, "c": 8.116}, "sites": [["Be", "4a", 0, 0, 0], ["Si", "4b", 0, 0, 0.5], ["N", "8d", 0.2558, 0.25, 0.125]], "relaxed_in": "r²SCAN", "starting_structure": "a calculated one from the Alexandria database", "slab": {"atoms": 80, "thickness_A": 18.1, "surface_cell": {"a": 4.05, "b": 9.07, "gamma": 90.0}}}, "values": {"surface_energy_J_per_m2": 4.05, "ionisation_energy_eV": 8.14, "electron_affinity_eV": 3.94, "ionisation_energy_hse06_eV": 8.75, "electron_affinity_hse06_eV": 3.88, "gap_at_face_eV": 0.7, "filled_surface_states_above_valence_top_eV": 2.88, "empty_surface_states_below_conduction_bottom_eV": 0.62, "tensile_surface_stress_averaged_over_directions_N_per_m": -2.0, "outer_atoms_move_out_from_slab_middle_A": {"N": 0.03}}, "ground_state": {"method": "r²SCAN", "program": "dft", "energy_above_hull_meV_per_atom": 0, "magnetic_order": "none"}, "notes_on_the_results": {"notes": ["The face's states suggest that broken Si–N bonds are left dangling, and a face that rebonds can have a far lower energy and other band edges.", "Another cut of this face, which the learned potential puts about as low or lower, wasn't calculated to the end or failed a check."]}, "run_times": {"this_property": ["The learned potential PET-OMat, first guess at the structure, which DFT may not use (8 atoms): 10 s on 4 vCPUs (AMD EPYC).", "The learned potential PET-OMat, screening and relaxations of candidate slabs, 3 runs (at most 128 atoms): from 87 s (1 face) to 6.1 min (13 faces) on 16 vCPUs, summing to 9.0 min.", "r²SCAN relaxation in a fixed cell, 6 runs (cell with vacuum): from 12 s (32 atoms, 16 k-points, 5 steps) to 73 s (48 atoms, 8 k-points, 17 steps) on 16 vCPUs, summing to 3.6 min.", "r²SCAN single point, 9 runs: from 4 s (8 atoms, 225 k-points) to 40 s (8 atoms, 2,772 k-points) on 4 vCPUs, summing to 2.1 min.", "r²SCAN single point, 7 runs (cell with vacuum): from 9 s (48 atoms, 25 k-points) to 53 s (40 atoms, 154 k-points) on 16 vCPUs, summing to 3.1 min.", "r²SCAN single point with band energies, 3 runs (cell with vacuum): from 26 s (48 atoms, 25 k-points, bands at 38 k-points) to 96 s (80 atoms, 28 k-points, bands at 21 k-points) on 16 vCPUs, summing to 3.0 min.", "r²SCAN single point with band energies, 2 runs (8 atoms, bands at 1 k-point): 2 s (75 k-points) and 3 s (5×5×5 k-mesh) on 4 vCPUs (AMD EPYC).", "HSE06 single point with band energies (8 atoms, 75 k-points, bands at 1 k-point): 5 s on 16 vCPUs (Intel Xeon).", "HSE06 single point, 3 runs (cell with vacuum): from 38 s (64 atoms, 6 k-points) to 58 s (32 atoms, 9 k-points) on 16 vCPUs, summing to 2.3 min.", "Together these used 5.8 vCPU-hours.", "These runs were for 4 cuts of its faces together."]}}